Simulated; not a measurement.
{"formula": "CaNi2GeN", "space_group": "Cmcm", "property": "relaxed structure and formation energy", "method": {"name": "r²SCAN", "program": "dft", "known_error": "On magnetic metals in our tests, it missed measured formation enthalpies by 0.08 eV per atom and volumes by 2% on average. Its competing phases and elements may have used any of our builds. Put on one zero, their energies agreed within 0.13 meV per atom in nine of ten, but about one magnetic run in fifty ended in another state."}, "notes": ["A learned potential took the relaxation's first steps, and DFT finished it. No distortion of lower symmetry was looked for, except any that an order of spins or orbitals brings, so the crystal may be unstable against one.", "The hull is built from a list of measured and predicted phases of these elements, in the same method. Most of those were relaxed by a learned potential and then loosely by DFT, which in a few left the potential's cell as it was.", "In our tests the cohesive energies of 22 transition metals missed by 0.4 eV per atom on average, and a compound carries its elements' errors in proportion.", "The states at the Fermi level are averaged over about 0.1 eV.", "Our list of phases has no other structure of this formula, so none was compared."], "caution": "Some of these results are doubtful; see the notes after them.", "values": {"formation_energy_eV_per_atom": -0.54, "energy_above_hull_meV_per_atom": 71, "cohesive_energy_eV_per_atom": 4.55, "band_gap_eV": 0.0, "states_at_fermi_level_per_eV_per_atom": 0.47, "unenhanced_sommerfeld_coefficient_mJ_per_K2_per_mol_of_atoms": 1.1, "density_g_per_cm3": 5.97, "volume_Å3_per_atom": 13.59, "magnetic_order": "ferromagnetic", "kind_of_order_is_decided_in_this_method": false, "net_moment_μB_per_formula_unit": 0.72, "dimensions_of_bonding": 3, "is_polar": false, "nearest_neighbours_Å": {"Ni–N": 1.8, "Ni–Ge": 2.38, "Ca–N": 2.51}, "neighbours": {"Ca": "4 N at 2.51 Å, 3 Ge (1 at 3.03 and 2 at 3.12 Å) and 8 Ni (4 at 3.05 and 4 at 3.13 Å)", "Ni": "1 N at 1.80 Å, 3 Ge (1 at 2.38 and 2 at 2.39 Å), 3 Ni (1 at 2.62 and 2 at 2.83 Å) and 4 Ca (2 at 3.05 and 2 at 3.13 Å)", "Ge": "6 Ni (2 at 2.38 and 4 at 2.39 Å) and 3 Ca (1 at 3.03 and 2 at 3.12 Å)", "N": "2 Ni at 1.80 Å (180° apart) and 4 Ca at 2.51 Å [NNi₂Ca₄ octahedron]"}, "shortest_distances_of_other_pairs_Å": {"Ca–Ca": 3.47, "Ge–Ge": 3.62}, "lowest_mixture_of_other_formulas": [{"formula": "CaNiGeN", "space_group": "P4/nmm", "share_of_atoms": 0.533, "formation_energy_eV_per_atom": -0.738, "structure_is_from": "Alexandria"}, {"formula": "Ni3Ge", "space_group": "Pm-3m", "share_of_atoms": 0.267, "formation_energy_eV_per_atom": -0.244, "structure_is_from": "the Materials Project"}, {"formula": "CaNiN", "space_group": "P4_2/mmc", "share_of_atoms": 0.2, "formation_energy_eV_per_atom": -0.76, "structure_is_from": "the Materials Project"}], "energy_above_that_mixture_meV_per_atom": 71}, "structure": {"cell": {"a": 3.624, "b": 11.127, "c": 6.739}, "sites": [["Ca", "4c", 0, 0.4619, 0.25], ["Ni", "8f", 0, 0.1583, 0.0553], ["Ge", "4c", 0, 0.7341, 0.25], ["N", "4a", 0, 0, 0]], "relaxed_in": "r²SCAN", "before_relaxation": {"source": "a calculated one from the Alexandria database", "space_group": "Cmcm", "cell": {"a": 3.625, "b": 11.248, "c": 6.822}, "sites": [["Ca", "4c", 0, 0.4639, 0.25], ["Ni", "8f", 0, 0.1582, 0.0532], ["Ge", "4c", 0, 0.7348, 0.25], ["N", "4a", 0, 0, 0]]}}, "notes_on_the_results": {"notes": ["Through its 4 N, Ca shares edges with 4 Ca, and corners with 4 Ca (Ca–N–Ca 180°). That count leaves out Ni and Ge.", "The formation energy is relative to fcc Ca, ferromagnetic fcc Ni, diamond Ge and N₂ molecules.", "The magnetic order is undecided, since the lowest states are too close to rank with confidence. DFT often gives a metal weak moments that the real one lacks, so this one's may not be real."]}, "run_times": {"relaxation_and_ground_state": ["The learned potential PET-OMat, first guess at the structure, which DFT may not use (10 atoms): 9 s on 4 vCPUs (AMD EPYC).", "r²SCAN single point, 6 runs (10 atoms): from 8 s (240 k-points, light settings) to 40 s (240 k-points, spin-polarised, light settings) on 4 vCPUs (AMD EPYC), summing to 2.3 min.", "r²SCAN single point, 14 runs (spin-polarised): from 8 s (10 atoms, 240 k-points, light settings) to 43 s (20 atoms, 400 k-points) on 16 vCPUs (AMD EPYC), summing to 4.0 min.", "r²SCAN relaxation, 2 runs (10 atoms, spin-polarised, 6 steps): 17 s (288 k-points) and 20 s (300 k-points) on 16 vCPUs (AMD EPYC).", "r²SCAN single point with band energies (10 atoms, 800 k-points, bands at 286 k-points, spin-polarised): 30 s on 16 vCPUs (AMD EPYC).", "Together these used 91 vCPU-minutes."]}}